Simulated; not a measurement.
{"formula": "Hf3Mn2Rh", "space_group": "P4/mmm", "property": "relaxed structure and formation energy", "method": {"name": "r²SCAN", "program": "our DFT code", "known_error": "On magnetic metals in our tests, it missed measured formation enthalpies by 0.08 eV per atom and volumes by 2% on average. Its competing phases and elements may have used any of our builds. Put on one zero, their energies agreed within 0.13 meV per atom in nine of ten, but about one magnetic run in fifty ended in another state."}, "notes": ["A learned potential took the relaxation's first steps, and DFT finished it. No distortion of lower symmetry was looked for, except any that an order of spins or orbitals brings, so the crystal may be unstable against one.", "The values with spin–orbit coupling rest on a further run, with no atom moved and the spins started along c. All the others leave it out. In our tests on six compounds, our DFT code and VASP differed by 0.01 eV per atom on average in the coupling's effect on the formation energy.", "The hull is built from a list of measured and predicted phases of these elements, in the same method. Most of those were relaxed by a learned potential and then loosely by DFT, which in a few left the potential's cell as it was.", "In our tests the cohesive energies of 22 transition metals missed by 0.4 eV per atom on average, and a compound carries its elements' errors in proportion.", "The states at the Fermi level are averaged over about 0.1 eV.", "A label such as Hf1 counts that element's sites, in the structure's order.", "The formation energy is relative to hcp Hf, antiferromagnetic δ-Mn (lower in r²SCAN than its usual form) and fcc Rh.", "Our list of phases has no other structure of this formula, so none was compared.", "r²SCAN can give a metal moments that are too large, or that the real one lacks, and can choose the wrong order."], "caution": "Some of these results are doubtful; see the notes after them.", "structure": {"cell": {"a": 3.18, "c": 9.552}, "sites": [["Hf", "1a", 0, 0, 0], ["Hf", "2g", 0, 0, 0.3238], ["Mn", "2h", 0.5, 0.5, 0.1678], ["Rh", "1d", 0.5, 0.5, 0.5]], "relaxed_in": "r²SCAN", "before_relaxation": {"source": "a calculated one from the Alexandria database", "space_group": "P4/mmm", "cell": {"a": 3.188, "c": 9.603}, "sites": [["Hf", "1a", 0, 0, 0], ["Hf", "2g", 0, 0, 0.3232], ["Mn", "2h", 0.5, 0.5, 0.1674], ["Rh", "1d", 0.5, 0.5, 0.5]]}}, "values": {"formation_energy_eV_per_atom": -0.339, "energy_above_hull_meV_per_atom": 77, "cohesive_energy_eV_per_atom": 5.5, "band_gap_eV": 0.0, "states_at_fermi_level_per_eV_per_atom": 0.65, "unenhanced_sommerfeld_coefficient_mJ_per_K2_per_mol_of_atoms": 1.53, "density_g_per_cm3": 12.87, "volume_Å3_per_atom": 16.09, "magnetic_order": "ferromagnetic", "kind_of_order_is_decided_in_this_method": false, "net_moment_μB_per_formula_unit": 0.69, "formation_energy_with_spin_orbit_eV_per_atom": -0.349, "band_gap_with_spin_orbit_eV": 0.0, "states_at_fermi_level_with_spin_orbit_per_eV_per_atom": 0.65, "dimensions_of_bonding": 3, "is_polar": false, "nearest_neighbours_Å": {"Hf–Mn": 2.7, "Hf–Rh": 2.81}, "neighbours": {"Hf1": "8 Mn at 2.76 Å and 6 Hf (2 at 3.09 and 4 at 3.18 Å)", "Hf2": "4 Mn at 2.70 Å, 4 Rh at 2.81 Å and 6 Hf (1 at 3.09, 4 at 3.18 and 1 at 3.37 Å)", "Mn": "8 Hf (4 at 2.70 and 4 at 2.76 Å), 1 Rh at 3.17 Å and 5 Mn (4 at 3.18 and 1 at 3.21 Å)", "Rh": "8 Hf at 2.81 Å, 2 Mn at 3.17 Å and 4 Rh at 3.18 Å"}, "lowest_mixture_of_other_formulas": [{"formula": "HfMn2", "space_group": "P6_3/mmc", "share_of_atoms": 0.5, "formation_energy_eV_per_atom": -0.192, "structure_is_from": "the Materials Project"}, {"formula": "Hf2Rh", "space_group": "I4/mmm", "share_of_atoms": 0.5, "formation_energy_eV_per_atom": -0.641, "structure_is_by_analogy": true}], "energy_above_that_mixture_meV_per_atom": 77}, "notes_on_the_results": {"notes": ["The magnetic order is undecided, since the lowest states are too close to rank with confidence."]}, "run_times": {"relaxation_and_ground_state": ["The learned potential PET-OMat, first guess at the structure, which DFT may not use (6 atoms): 10 s on 4 vCPUs (Intel Xeon).", "Our DFT code, r²SCAN single point, 16 runs: from 8 s (6 atoms, 432 k-points, light settings) to 54 s (12 atoms, 242 k-points, spin-polarised, light settings) on 4 vCPUs, summing to 6.1 min.", "Our DFT code, r²SCAN single point, 4 runs (spin-polarised): from 35 s (12 atoms, 256 k-points, light settings) to 3.2 min (24 atoms, 256 k-points) on 16 vCPUs (AMD EPYC), summing to 5.3 min.", "Our DFT code, r²SCAN relaxation, 7 runs: from 9 s (6 atoms, 1,024 k-points, 4 steps) to 4.9 min (24 atoms, 256 k-points, spin-polarised, 4 steps) on 16 vCPUs, summing to 11 min.", "Our DFT code, r²SCAN relaxation (6 atoms, 392 k-points, 5 steps): 16 s on 4 vCPUs (Intel Xeon).", "Our DFT code, r²SCAN single point, 9 runs (spin-polarised, light settings): from 37 s (6 atoms, 400 k-points) to 5.5 min (12 atoms, 200 k-points) on 4 vCPUs, summing to 22 min.", "Our DFT code, r²SCAN single point (12 atoms, 256 k-points, spin-polarised, light settings): 3.0 min on 16 vCPUs (AMD EPYC).", "Our DFT code, r²SCAN relaxation (12 atoms, 210 k-points, spin-polarised, 10 steps): 4.1 min on 16 vCPUs (AMD EPYC).", "Our DFT code, r²SCAN single point with band energies (6 atoms, 1,024 k-points, bands at 234 k-points, spin-polarised): 15 s on 16 vCPUs (AMD EPYC).", "Our DFT code, r²SCAN single point with density of states (6 atoms, 243 k-points, 1,944-point k-mesh for the density of states, spin-polarised): 20 s on 4 vCPUs (AMD EPYC).", "Our DFT code, r²SCAN+SOC single point with density of states (6 atoms, 243 k-points, 1,944-point k-mesh for the density of states): 31 s on 16 vCPUs (AMD EPYC).", "Together these used 8.3 vCPU-hours."]}}